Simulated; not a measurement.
{"material": "Pd(001) on InTaO₄(−111) (wolframite structure)", "family": "metal films on oxides and halides", "design": {"metal": "Pd(001)", "substrate": "InTaO4(-111)"}, "interface": "Pd(001) on InTaO₄(−111) (wolframite structure)", "metal_structure": "fcc", "model": "A clean film on a clean face, at 0 K. It is strained to a common cell with at least six of its atoms to a layer, and never to a smaller one or a multiple of that, even where the two lattices match, so it usually meets the face at many different sites. The work of adhesion is the work to part them, or twice the metal's surface energy if that is less. The contact angle follows from it by the Young–Dupré equation.", "method": "r²SCAN+rVV10 with PAW at 450 eV, in the DFT code. The learned potential PET-MAD searched for the face's reconstruction and the film's placing, and DFT relaxed the lowest that it found, with the ceramic's lower half held and the film's outer layers rigid. There is no dipole correction. Each material's crystal and surface energy, and an insulator's band edges, were calculated once beforehand, and aren't among this design's timed runs.", "check_against_measurements": {"summary": "The work of adhesion was compared with published wetting, mostly read at second hand (Harding 1970, Ogino 1973, Li 1992, Gladkikh 2015, and others). Nearly all is of liquid drops, whose works were divided by 0.78, the median ratio of the liquids' measured tensions to the calculated surface energies. On 46 pairs, changes were 0.73 J/m² off, against 0.84 for predicting none, but changes of substrate alone were no better than predicting none, and Fe, Co and Ni on silica came out about 1 J/m² too low. So the least change is supported only for a change of metal. A single contact angle, fitted to all pairs, does better, at 0.60. Pairs that reacted in the laboratory were left out, though some are allowed here, such as Ti on MgO. The angle was not scored, and the height and the barrier are unchecked. Three pairs that were found later, on Y₂O₃ and BaTiO₃, were missed by 0.4 to 0.6 J/m², and leave those figures nearly as they are. Only 16 of the listed crystals were compared, so the rest are unchecked, as are films of Sb, Bi and compounds.", "properties": {"work of adhesion": {"bar": "missed, with an error in a change of 0.73 J/m² where at most 0.45 was allowed, and 73% of signs right where 80% were needed", "least_change_taken_as_resolved": "0.8 J/m²"}}, "failed": {"a work of adhesion's change between two substrates": "an error in a change of 0.68 J/m², against a bar of 0.45 and 0.60 for predicting no change"}}, "warnings": ["There is no Hubbard U, and no spin unless the metal is a magnet, so electrons that pass to the oxide's cations are poorly described."], "work_of_adhesion_J_per_m2": 1.29, "work_to_part_J_per_m2": 1.29, "work_to_part_before_sides_relax_J_per_m2": 1.77, "work_to_part_by_PET_MAD_J_per_m2": 0.81, "given_back_as_sides_relax_J_per_m2": {"film": 0.07, "ceramic": 0.41}, "contact_angle_degrees": 113, "metal_surface_energy_J_per_m2": 2.1, "ceramic_surface_energy_mean_of_both_faces_J_per_m2": 1.31, "first_layer_above_highest_ceramic_atom_angstrom": 1.66, "first_layer_to_nearest_ceramic_atom": {"Pd–O": {"least_angstrom": 2.03, "mean_angstrom": 2.45, "film_atoms": 18, "film_atoms_near_the_least": 9, "near_means_within_angstrom": 0.35}, "Pd–Ta": {"least_angstrom": 2.67, "mean_angstrom": 3.42, "film_atoms": 18, "film_atoms_near_the_least": 3, "near_means_within_angstrom": 0.35}, "Pd–In": {"least_angstrom": 2.73, "mean_angstrom": 3.35, "film_atoms": 18, "film_atoms_near_the_least": 9, "near_means_within_angstrom": 0.35}}, "in_the_top_angstrom_of_a_cell_of_the_bare_face": "5 O, 1 In and 1 Ta", "area_angstrom2": 142.2, "film_principal_strains": [0.0514, -0.0074], "angle_as_laid_between_film_shortest_in_plane_bond_and_face_shortest_repeat_degrees": 15.4, "k_mesh": [3, 2, 1], "electron_barrier_with_HSE06_edges_eV": 2.43, "ceramic_HSE06_gap_on_its_mesh_eV": 5.46, "barrier_range_over_the_middle_atoms_eV": 0.78, "barrier_definition": "The bulk's HSE06 conduction edge, lined up on the electrostatic potential at the slab's middle atoms, less the slab's r²SCAN+rVV10 Fermi level. The range is the span of those atoms' line-ups. That span is between single sites of a thin, relaxed slab, and isn't the mean's error. In 173 test designs the innermost atoms alone moved the mean by at most about 0.25 eV.", "bulk_HSE06_and_r2SCAN_edges_seconds_on_16_CPUs": 35, "crystals": ["InTaO₄ is indexed in P2/c, with a = 4.831 Å, b = 5.777 Å, c = 5.155 Å, β = 91.3°, as DFT relaxed it. It started from the Crystallography Open Database's entry 4329321, which PET-MAD relaxed first."], "structure_relaxed_by_PET_MAD": {"cell_angstrom": [[-3.724, 6.789, 0.0], [-17.23, -6.789, 0.0], [0.0, 0.0, 26.687]], "elements": ["O", "O", "O", "O", "O", "O", "O", "O", "O", "Ta", "Ta", "Ta", "In", "In", "In", "O", "O", "O", "O", "O", "O", "In", "In", "In", "Ta", "Ta", "Ta", "O", "O", "O", "O", "O", "O", "O", "O", "O", "O", "O", "O", "O", "O", "O", "O", "O", "O", "Ta", "Ta", "Ta", "In", "In", "In", "O", "O", "O", "O", "O", "O", "In", "In", "In", "Ta", "Ta", "Ta", "O", "O", "O", "O", "O", "O", "O", "O", "O", "O", "O", "O", "O", "O", "O", "O", "O", "O", "Ta", "Ta", "Ta", "In", "In", "In", "O", "O", "O", "O", "O", "O", "In", "In", "In", "Ta", "Ta", "Ta", "O", "O", "O", "O", "O", "O", "O", "O", "O", "Pd", "Pd", "Pd", "Pd", "Pd", "Pd", "Pd", "Pd", "Pd", "Pd", "Pd", "Pd", "Pd", "Pd", "Pd", "Pd", "Pd", "Pd", "Pd", "Pd", "Pd", "Pd", "Pd", "Pd", "Pd", "Pd", "Pd", "Pd", "Pd", "Pd", "Pd", "Pd", "Pd", "Pd", "Pd", "Pd", "Pd", "Pd", "Pd", "Pd", "Pd", "Pd", "Pd", "Pd", "Pd", "Pd", "Pd", "Pd", "Pd", "Pd", "Pd", "Pd", "Pd", "Pd", "Pd", "Pd", "Pd", "Pd", "Pd", "Pd", "Pd", "Pd", "Pd", "Pd", "Pd", "Pd", "Pd", "Pd", "Pd", "Pd", "Pd", "Pd"], "positions_angstrom": [[-4.501, 6.202, 5.5], [-14.746, -0.587, 5.5], [-7.762, -0.587, 5.5], [-5.062, -0.513, 5.596], [-19.03, -0.513, 5.596], [-12.046, -0.513, 5.596], [-9.67, 1.535, 5.775], [-2.686, 1.535, 5.775], [-16.655, 1.535, 5.775], [-6.302, -1.64, 6.405], [-3.041, 5.149, 6.405], [-13.286, -1.64, 6.405], [-11.658, 1.454, 6.328], [-4.674, 1.454, 6.328], [-14.919, -5.334, 6.328], [-6.759, 1.997, 6.345], [-17.004, -4.792, 6.345], [-13.744, 1.997, 6.345], [-11.467, 3.676, 6.33], [-4.482, 3.676, 6.33], [-14.728, -3.113, 6.33], [-6.489, 4.12, 6.86], [-16.734, -2.668, 6.86], [-9.75, -2.668, 6.86], [-8.272, 0.797, 6.675], [-1.288, 0.797, 6.675], [-15.257, 0.797, 6.675], [-8.604, 4.07, 7.223], [-18.849, -2.718, 7.223], [-11.865, -2.718, 7.223], [-2.593, -0.674, 7.552], [-16.562, -0.674, 7.552], [-9.578, -0.674, 7.552], [-6.774, -0.529, 7.814], [-3.514, 6.26, 7.814], [-13.759, -0.529, 7.814], [-11.436, 1.274, 8.457], [-4.451, 1.274, 8.457], [-14.696, -5.514, 8.457], [-8.643, 1.378, 8.598], [-1.658, 1.378, 8.598], [-15.627, 1.378, 8.598], [-6.291, 3.434, 8.888], [-16.536, -3.354, 8.888], [-9.551, -3.354, 8.888], [-3.024, -0.038, 9.385], [-16.993, -0.038, 9.385], [-10.009, -0.038, 9.385], [-8.378, 3.337, 9.397], [-18.624, -3.452, 9.397], [-11.639, -3.452, 9.397], [-10.462, 3.83, 9.545], [-3.477, 3.83, 9.545], [-13.723, -2.958, 9.545], [-4.433, -1.26, 9.686], [-18.402, -1.26, 9.686], [-11.418, -1.26, 9.686], [-6.552, -0.766, 9.892], [-20.522, -0.773, 9.892], [-13.545, -0.777, 9.897], [-11.862, 2.596, 9.843], [-4.879, 2.598, 9.852], [-15.125, -4.193, 9.846], [-5.372, 5.956, 10.426], [-15.633, -0.847, 10.435], [-8.633, -0.838, 10.426], [-13.254, 1.188, 10.618], [-6.308, 1.216, 10.63], [-16.559, -5.573, 10.6], [-10.475, 1.309, 10.778], [-3.51, 1.306, 10.793], [-17.492, 1.292, 10.795], [-8.135, 3.202, 11.471], [-18.381, -3.606, 11.474], [-11.396, -3.666, 11.465], [-12.308, 3.239, 11.683], [-5.354, 3.276, 11.681], [-15.578, -3.548, 11.701], [-6.318, -1.422, 11.996], [-2.992, 5.375, 11.991], [-13.281, -1.482, 11.989], [-6.72, 1.861, 12.443], [-16.943, -4.984, 12.44], [-13.669, 1.796, 12.452], [-5.089, 5.188, 12.638], [-15.345, -1.629, 12.649], [-8.395, -1.622, 12.595], [-3.482, -1.068, 12.736], [-17.449, -1.089, 12.909], [-10.479, -1.098, 12.714], [-8.167, 0.652, 12.83], [-1.183, 0.628, 12.818], [-15.146, 0.622, 12.778], [-10.268, 1.074, 12.86], [-3.291, 1.097, 12.896], [-17.251, 1.089, 12.884], [-8.651, 4.412, 12.856], [-18.898, -2.45, 12.871], [-11.888, -2.443, 12.837], [-12.324, 0.988, 13.452], [-5.352, 1.053, 13.415], [-15.593, -5.798, 13.425], [-9.93, 3.075, 13.49], [-3.03, 3.13, 13.527], [-13.139, -3.726, 13.639], [-7.159, 3.252, 13.779], [-17.366, -3.627, 13.763], [-10.344, -3.579, 13.731], [-14.813, 7.182, 15.437], [-12.971, 3.849, 15.416], [-13.904, 1.122, 15.516], [-15.781, 4.641, 15.531], [-16.607, 1.956, 15.489], [-17.427, -0.685, 15.349], [-18.505, 5.313, 15.347], [-19.37, 2.752, 15.497], [-20.155, -0.027, 15.342], [-21.232, -2.544, 15.164], [-22.209, 3.56, 15.563], [-22.989, 0.791, 15.451], [-23.876, -1.822, 15.363], [-24.788, -4.6, 15.583], [-25.734, 1.493, 15.497], [-26.585, -1.173, 15.376], [-10.312, 3.084, 15.49], [-12.038, 6.36, 15.238], [-9.326, 1.32, 17.348], [-11.258, 4.765, 17.316], [-12.062, 2.11, 17.359], [-13.936, 5.534, 17.342], [-14.793, 2.882, 17.378], [-15.731, 0.249, 17.329], [-16.712, 6.278, 17.386], [-17.596, 3.64, 17.373], [-18.443, 0.965, 17.329], [-19.355, -1.63, 17.374], [-20.323, 4.406, 17.364], [-21.18, 1.71, 17.343], [-22.003, -0.958, 17.242], [-22.948, -3.521, 17.338], [-23.978, 2.51, 17.327], [-24.768, -0.182, 17.349], [-25.699, -2.772, 17.369], [-27.549, 0.554, 17.376], [-14.88, 7.206, 19.242], [-13.019, 3.812, 19.242], [-13.899, 1.172, 19.242], [-15.76, 4.566, 19.242], [-16.641, 1.926, 19.242], [-17.521, -0.714, 19.242], [-18.502, 5.32, 19.242], [-19.382, 2.68, 19.242], [-20.262, 0.04, 19.242], [-21.143, -2.6, 19.242], [-22.124, 3.435, 19.242], [-23.004, 0.795, 19.242], [-23.884, -1.845, 19.242], [-24.764, -4.485, 19.242], [-25.746, 1.549, 19.242], [-26.626, -1.091, 19.242], [-10.277, 3.058, 19.242], [-12.139, 6.452, 19.242], [-9.346, 1.36, 21.188], [-11.208, 4.755, 21.188], [-12.088, 2.115, 21.188], [-13.95, 5.509, 21.188], [-14.83, 2.869, 21.188], [-15.71, 0.229, 21.188], [-16.692, 6.263, 21.188], [-17.572, 3.623, 21.188], [-18.452, 0.983, 21.188], [-19.332, -1.657, 21.188], [-20.313, 4.378, 21.188], [-21.194, 1.738, 21.188], [-22.074, -0.902, 21.188], [-22.954, -3.542, 21.188], [-23.935, 2.492, 21.188], [-24.815, -0.148, 21.188], [-25.695, -2.788, 21.188], [-27.557, 0.606, 21.188]]}, "structure_relaxed_by_DFT": {"cell_angstrom": [[-3.724, 6.789, 0.0], [-17.23, -6.789, 0.0], [0.0, 0.0, 26.687]], "elements": ["O", "O", "O", "O", "O", "O", "O", "O", "O", "Ta", "Ta", "Ta", "In", "In", "In", "O", "O", "O", "O", "O", "O", "In", "In", "In", "Ta", "Ta", "Ta", "O", "O", "O", "O", "O", "O", "O", "O", "O", "O", "O", "O", "O", "O", "O", "O", "O", "O", "Ta", "Ta", "Ta", "In", "In", "In", "O", "O", "O", "O", "O", "O", "In", "In", "In", "Ta", "Ta", "Ta", "O", "O", "O", "O", "O", "O", "O", "O", "O", "O", "O", "O", "O", "O", "O", "O", "O", "O", "Ta", "Ta", "Ta", "In", "In", "In", "O", "O", "O", "O", "O", "O", "In", "In", "In", "Ta", "Ta", "Ta", "O", "O", "O", "O", "O", "O", "O", "O", "O", "Pd", "Pd", "Pd", "Pd", "Pd", "Pd", "Pd", "Pd", "Pd", "Pd", "Pd", "Pd", "Pd", "Pd", "Pd", "Pd", "Pd", "Pd", "Pd", "Pd", "Pd", "Pd", "Pd", "Pd", "Pd", "Pd", "Pd", "Pd", "Pd", "Pd", "Pd", "Pd", "Pd", "Pd", "Pd", "Pd", "Pd", "Pd", "Pd", "Pd", "Pd", "Pd", "Pd", "Pd", "Pd", "Pd", "Pd", "Pd", "Pd", "Pd", "Pd", "Pd", "Pd", "Pd", "Pd", "Pd", "Pd", "Pd", "Pd", "Pd", "Pd", "Pd", "Pd", "Pd", "Pd", "Pd", "Pd", "Pd", "Pd", "Pd", "Pd", "Pd"], "positions_angstrom": [[-4.501, 6.202, 5.5], [-14.746, -0.587, 5.5], [-7.762, -0.587, 5.5], [-5.062, -0.513, 5.596], [-19.03, -0.513, 5.596], [-12.046, -0.513, 5.596], [-9.67, 1.535, 5.775], [-2.686, 1.535, 5.775], [-16.655, 1.535, 5.775], [-6.302, -1.64, 6.405], [-3.041, 5.149, 6.405], [-13.286, -1.64, 6.405], [-11.658, 1.454, 6.328], [-4.674, 1.454, 6.328], [-14.919, -5.334, 6.328], [-6.759, 1.997, 6.345], [-17.004, -4.792, 6.345], [-13.744, 1.997, 6.345], [-11.467, 3.676, 6.33], [-4.482, 3.676, 6.33], [-14.728, -3.113, 6.33], [-6.489, 4.12, 6.86], [-16.734, -2.668, 6.86], [-9.75, -2.668, 6.86], [-8.272, 0.797, 6.675], [-1.288, 0.797, 6.675], [-15.257, 0.797, 6.675], [-8.604, 4.07, 7.223], [-18.849, -2.718, 7.223], [-11.865, -2.718, 7.223], [-2.593, -0.674, 7.552], [-16.562, -0.674, 7.552], [-9.578, -0.674, 7.552], [-6.774, -0.529, 7.814], [-3.514, 6.26, 7.814], [-13.759, -0.529, 7.814], [-11.436, 1.274, 8.457], [-4.451, 1.274, 8.457], [-14.696, -5.514, 8.457], [-8.643, 1.378, 8.598], [-1.658, 1.378, 8.598], [-15.627, 1.378, 8.598], [-6.291, 3.434, 8.888], [-16.536, -3.354, 8.888], [-9.551, -3.354, 8.888], [-3.024, -0.038, 9.385], [-16.993, -0.038, 9.385], [-10.009, -0.038, 9.385], [-8.378, 3.337, 9.397], [-18.624, -3.452, 9.397], [-11.639, -3.452, 9.397], [-10.462, 3.83, 9.545], [-3.477, 3.83, 9.545], [-13.723, -2.958, 9.545], [-4.433, -1.26, 9.686], [-18.402, -1.26, 9.686], [-11.418, -1.26, 9.686], [-6.562, -0.773, 9.907], [-20.531, -0.782, 9.904], [-13.546, -0.787, 9.909], [-11.865, 2.6, 9.849], [-4.882, 2.601, 9.856], [-15.128, -4.19, 9.852], [-5.379, 5.952, 10.414], [-15.638, -0.854, 10.424], [-8.644, -0.841, 10.421], [-13.252, 1.185, 10.601], [-6.308, 1.217, 10.612], [-16.548, -5.58, 10.594], [-10.475, 1.312, 10.769], [-3.508, 1.308, 10.787], [-17.486, 1.296, 10.788], [-8.133, 3.186, 11.462], [-18.388, -3.64, 11.46], [-11.388, -3.677, 11.458], [-12.317, 3.24, 11.679], [-5.351, 3.275, 11.669], [-15.585, -3.549, 11.692], [-6.326, -1.428, 11.99], [-3.011, 5.362, 11.977], [-13.287, -1.494, 11.981], [-6.726, 1.856, 12.426], [-16.947, -4.996, 12.43], [-13.673, 1.785, 12.434], [-5.089, 5.162, 12.686], [-15.347, -1.631, 12.674], [-8.382, -1.647, 12.672], [-3.48, -1.069, 12.714], [-17.469, -1.092, 12.855], [-10.476, -1.113, 12.705], [-8.162, 0.643, 12.807], [-1.175, 0.609, 12.795], [-15.146, 0.612, 12.755], [-10.261, 1.048, 12.842], [-3.278, 1.087, 12.89], [-17.252, 1.068, 12.876], [-8.652, 4.418, 12.848], [-18.9, -2.453, 12.842], [-11.892, -2.447, 12.83], [-12.317, 0.984, 13.431], [-5.344, 1.051, 13.382], [-15.595, -5.794, 13.431], [-9.917, 3.049, 13.446], [-3.032, 3.134, 13.515], [-13.135, -3.747, 13.609], [-7.136, 3.272, 13.737], [-17.39, -3.626, 13.729], [-10.37, -3.617, 13.731], [-14.842, 7.175, 15.396], [-12.944, 3.873, 15.356], [-13.936, 1.115, 15.461], [-15.8, 4.626, 15.479], [-16.623, 1.921, 15.452], [-17.441, -0.715, 15.347], [-18.505, 5.318, 15.339], [-19.358, 2.756, 15.449], [-20.18, -0.008, 15.34], [-21.206, -2.55, 15.143], [-22.21, 3.526, 15.528], [-23.035, 0.795, 15.437], [-23.872, -1.807, 15.333], [-24.796, -4.581, 15.534], [-25.747, 1.476, 15.445], [-26.604, -1.189, 15.322], [-10.328, 3.066, 15.436], [-12.052, 6.402, 15.266], [-9.34, 1.324, 17.298], [-11.258, 4.746, 17.279], [-12.071, 2.114, 17.297], [-13.933, 5.53, 17.285], [-14.797, 2.878, 17.313], [-15.734, 0.242, 17.294], [-16.715, 6.279, 17.326], [-17.6, 3.626, 17.315], [-18.444, 0.966, 17.29], [-19.374, -1.641, 17.326], [-20.321, 4.392, 17.316], [-21.185, 1.709, 17.287], [-22.029, -0.95, 17.213], [-22.946, -3.526, 17.284], [-23.995, 2.506, 17.282], [-24.79, -0.181, 17.308], [-25.708, -2.782, 17.31], [-27.558, 0.556, 17.323], [-14.887, 7.201, 19.161], [-13.025, 3.807, 19.161], [-13.906, 1.167, 19.161], [-15.767, 4.561, 19.161], [-16.647, 1.921, 19.161], [-17.527, -0.719, 19.161], [-18.509, 5.315, 19.161], [-19.389, 2.675, 19.161], [-20.269, 0.035, 19.161], [-21.149, -2.605, 19.161], [-22.131, 3.43, 19.161], [-23.011, 0.79, 19.161], [-23.891, -1.85, 19.161], [-24.771, -4.49, 19.161], [-25.753, 1.544, 19.161], [-26.633, -1.096, 19.161], [-10.284, 3.052, 19.161], [-12.145, 6.447, 19.161], [-9.353, 1.355, 21.107], [-11.214, 4.75, 21.107], [-12.094, 2.11, 21.107], [-13.956, 5.504, 21.107], [-14.836, 2.864, 21.107], [-15.716, 0.224, 21.107], [-16.698, 6.258, 21.107], [-17.578, 3.618, 21.107], [-18.458, 0.978, 21.107], [-19.338, -1.662, 21.107], [-20.32, 4.372, 21.107], [-21.2, 1.732, 21.107], [-22.08, -0.908, 21.107], [-22.96, -3.547, 21.107], [-23.942, 2.487, 21.107], [-24.822, -0.153, 21.107], [-25.702, -2.793, 21.107], [-27.564, 0.601, 21.107]]}, "run_times": ["search of a film's placings with PET-MAD (180 atoms): 137 s on 16 vCPUs (Intel Xeon).", "r²SCAN+rVV10 relaxation of a slab, 5 runs (72 to 180 atoms): 140 to 800 s each on 16 vCPUs (AMD EPYC, Intel Xeon).", "r²SCAN+rVV10 levels of a slab (180 atoms): 170 s on 16 vCPUs (AMD EPYC)."]}